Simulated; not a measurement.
{"formula": "BaTiO3", "space_group": "P4mm", "property": "point defect", "of": {"defect": "O vacancy", "site": ["O", "1b", 0.5, 0.5, 0.0391]}, "method": {"name": "HSE06 supercell at one k-point, with the atoms relaxed from where r²SCAN left them after a search in PBEsol, and corrected for its size, with r²SCAN's changes of energy in a larger supercell of 130 atoms", "program": "VASP 6.6.1, with our DFT code for the band gap and the permittivities, and pydefect 0.10.1 for the correction", "known_error": "Seven anion vacancies' levels were 0.5 eV from measured ones on average; those tests had no larger supercell and no relaxation in the hybrid."}, "notes": ["An element's sites are numbered in the order in which the structure lists them.", "In such a compound of Ti, HSE06's gap may be too wide as well as too narrow, and the levels' depths err with it.", "The remaining notes are on the crystal's structure and ground state.", "The gap in r²SCAN is typically 20 to 30% too narrow, by our tests."], "caution": "Some of these results are doubtful; see the notes after them.", "structure": {"cell": {"a": 3.972, "c": 4.113}, "sites": [["Ba", "1a", 0, 0, 0], ["Ti", "1b", 0.5, 0.5, 0.4819], ["O", "1b", 0.5, 0.5, 0.0391], ["O", "2c", 0.5, 0, 0.5222]], "relaxed_in": "r²SCAN", "starting_structure": "a measured one from the Crystallography Open Database"}, "values": {"host_band_gap_eV": 3.35, "stable_charges": [2, 1, 0], "further_charges_may_be_stable": true, "transition_levels": [{"charges": "+2/+1", "above_valence_band_eV": 3.07, "below_conduction_band_eV": 0.28}, {"charges": "+1/0", "above_valence_band_eV": null, "below_conduction_band_eV": null}], "capture_of_a_carrier": {"charge_before": 1, "captures": "hole", "zero_phonon_line_eV": 3.07, "relaxation_energy_eV": 0.83, "mean_phonon_energy_meV": 80, "huang_rhys_factor": 10.4, "classical_barrier_to_nonradiative_capture_eV": 1.51, "emission_peak_if_radiative_eV": 2.24, "emission_width_at_300_K_eV": 0.64}}, "ground_state": {"method": "r²SCAN", "program": "our DFT code", "energy_above_hull_meV_per_atom": 0, "magnetic_order": "none"}, "notes_on_the_results": {"notes": ["By its imaginary polar vibration the perfect crystal would distort at 0 K, and these numbers are for the undistorted form.", "Charges from +2 to 0 were calculated, in a supercell of 60 atoms whose images lie 9.8 Å apart. There, at one mean-value k-point, away from Γ, VASP relaxed ten defect structures with PBEsol, and then, with r²SCAN, the best at each charge that the defect held. A relaxation stops, often at its first step in the second functional, once it is predicted to gain under 4 meV more in the first or 8 meV in the second, and that gain is counted. One that runs out of steps may have up to 50 meV left. The size correction (after Kumagai and Oba) uses a static permittivity taken as 21 to over 200 by axis. In our DFT code's perturbation theory with r²SCAN a polar vibration is imaginary, at 129i cm⁻¹, so the crystal has no static permittivity of its own, and that vibration is taken as real and very soft. Each of two sites of O had its own search through the charges. The numbers here are for the site O1, on which the defect costs least in r²SCAN, to within 0.1 eV, in mid-gap.", "VASP then relaxed the perfect cell and two of the defect's structures in HSE06, on the same lattice. The perfect cell's atoms moved by up to 0.02 Å, which gained 0.09 eV, and the defect's structures were given the same moves beforehand. The valence-band top is the perfect cell's highest level, moved by r²SCAN's step from its k-point to the true top. The gap of 3.35 eV is HSE06's by our DFT code on r²SCAN's structure, plus the 0.04 eV by which relaxing widened it at the cell's k-point.", "With r²SCAN, VASP also relaxed the states that are stable or nearly so in a larger supercell, of 130 atoms whose images lie 12.6 Å apart, and corrected them likewise. That changed their energies by +0.01 eV at +2 and −0.08 eV at +1. HSE06 wasn't run in that cell, and its energies at those charges are given the same changes.", "As the Fermi level rises through the gap, the defect's charge goes from +2 to +1, then 0. (+2/+1) lies 3.07 eV above the valence-band top and 0.28 eV below the conduction-band bottom. (+1/0) isn't settled: at a charge of 0, a further electron may well be held like the one before it, but this method can't show by how much. It isn't known whether the defect can turn negative.", "Counting from the valence-band top, the study from r²SCAN's energies, in HSE06's gap of 3.31 eV on r²SCAN's structure, has (+2/+1) at 3.11 eV; (+1/0) not settled. That study's energy at a charge of +1 isn't plain r²SCAN's, whose self-interaction tends to spread a carrier. The trapped electron's energy is taken from its orbital, as calculated in the same structure without that carrier.", "At a charge of +2, its nearest Ti (at first 1.79 Å away) moves about 0.45 Å outwards. At a charge of +1, with one unpaired electron and 78% of the atoms' spin on one Ti, its nearest Ti (at first 1.79 Å away) moves about 0.4 Å outwards.", "The defect's own relaxation in HSE06 gained 0.16 eV at +2 and 0.10 eV at +1.", "At a charge of +1 the defect can capture a hole from the valence-band top, which frees 3.07 eV. The atoms then move, by 1.9 amu^½ Å in mass-weighted distance, and give 0.83 eV to phonons, so the emission peaks at 2.24 eV. Of that relaxation, 0.19 eV is the correction for the cell's size, mostly for the ions' polarisation beyond it. The motion and its forces are only those within the cell. By the forces that set off that motion, the phonons' mean energy is 80 meV, and so the Huang–Rhys factor is 10. That makes the band 0.61 eV wide at half its height in the cold, and 0.64 eV at 300 K. The two states' parabolas cross 1.5 eV up, which is the classical barrier to capture without light. Any error in HSE06's gap passes into these energies. Stiff modes rule the phonons' mean energy, so the Huang–Rhys factor is a lower bound. In our one test, HSE06 put the emission of C in GaN 0.6 eV too low.", "The levels on the other site are only for information, and are from r²SCAN's energies in the first supercell, counted from HSE06's valence-band top. On O2 it costs 0.14 eV more in mid-gap, and has (+2/+1) shallow, under 0.01 eV from the conduction-band bottom by a hydrogen-like model; (+1/0) shallow, under 0.01 eV from the conduction-band bottom by a hydrogen-like model.", "Another form of this crystal is 2 meV per atom lower, so this one may be unstable to a distortion that this supercell can't hold."]}, "run_times": {"this_property": ["Our DFT code, r²SCAN single point (5 atoms, 128 k-points): 5 s on 4 vCPUs (AMD EPYC).", "Our DFT code, HSE06 single point (5 atoms, 128 k-points): 11 s on 16 vCPUs (AMD EPYC).", "Our DFT code, r²SCAN single point with band energies (5 atoms, 250 k-points, bands at 4 k-points): 5 s on 4 vCPUs (AMD EPYC).", "Our DFT code, r²SCAN DFPT Γ-point phonons, permittivity and Born charges with their ground state (5 atoms, 250 k-points, further k-points of its own for the field's response): 31 s on 4 vCPUs (Intel Xeon).", "pydefect, finite-size charge corrections, 23 runs: 2 to 5 s each on 4 vCPUs (AMD EPYC), summing to 75 s.", "Its runs, timed or not, include those on the perfect crystal, and the semilocal search for the defect's structures."]}}